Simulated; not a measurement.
{"formula": "HoZn2", "space_group": "Imma", "property": "electron–phonon coupling and superconductivity", "method": {"name": "Harmonic phonons and their coupling to the electrons by linear response in r²SCAN, without spin–orbit coupling, and then the isotropic Eliashberg equations, with an assumed μ* of 0.13, the conventional value (arXiv:cond-mat/9604124), which we take at the phonons' root mean square energy", "program": "our DFT code", "known_error": "In our tests on 39 superconductors it gave 0.3 to 5.5 times the measured transition temperature, and typically 1.3 times, on 20 its λ was typically 1.5 times the value inferred from experiment, and a few metals that hardly superconduct, or don't, got transitions of up to 12 K, but no crystal in those tests has 4f moments."}, "notes": ["The mesh of phonons stands for a supercell 12 Å wide. The electrons' smearing of 0.4 eV, with which the phonons were calculated, can hide a weak charge-density wave. For the sums over the Fermi surface, the phonons and their coupling were interpolated onto a much denser mesh.", "The 4f moments of Ho, which would break the pairs and could remove any transition, are left out.", "Our own script gets the gap at 0 K, which is Δ and not 2Δ, from the isotropic transition by Mitrović's fit, the coherence length from that gap, and the penetration depth from λ and the plasma energy, as means over directions for a crystal without defects.", "The remaining notes are on the crystal's structure and ground state.", "Ho is calculated as trivalent, with its 4f electrons held in the core, so their moment and levels are left out. Its PAW file is pslibrary's, regenerated with an added f projector that was set by agreement with VASP."], "caution": "Some of these results are doubtful; see the notes after them.", "values": {"electron_phonon_coupling_lambda": 0.45, "lambda_by_the_element_that_moves": {"Ho": 0.22, "Zn": 0.23}, "three_lowest_branches_share_of_lambda_percent": 30, "most_strongly_coupled_share_of_the_zone_that_gives_half_of_lambda_percent": 45, "superconducting_temperature_without_4f_moments_K": 0.45, "superconducting_temperature_at_other_mu_star_without_4f_moments_K": {"0.10": 0.89, "0.16": 0.19}, "superconducting_temperature_anisotropic_without_4f_moments_K": 0.46, "superconducting_temperature_by_mcmillans_formula_without_4f_moments_K": 0.51, "superconducting_temperature_by_allen_and_dynes_formula_without_4f_moments_K": 0.52, "superconducting_gap_without_4f_moments_meV": 0.069, "london_penetration_depth_without_4f_moments_nm": 55, "coherence_length_without_4f_moments_nm": 1100, "sommerfeld_coefficient_with_phonon_enhancement_mJ_per_K2_per_mol_of_formula_units": 5.0, "states_of_both_spins_at_fermi_level_per_eV_per_atom": 0.49, "plasma_energy_eV": 4.3, "root_mean_square_fermi_speed_1e6_m_per_s": 0.52, "coupling_weighted_logarithmic_mean_phonon_energy_meV": 11, "coupling_weighted_root_mean_square_phonon_energy_meV": 13, "lambda_times_mean_square_phonon_energy_meV2": 77, "phonon_energy_below_which_half_of_lambda_lies_meV": 11, "highest_phonon_energy_meV": 26}, "structure": {"cell": {"a": 4.405, "b": 7.006, "c": 7.492}, "sites": [["Ho", "4e", 0, 0.25, 0.0281], ["Zn", "8h", 0, 0.0424, 0.666]], "relaxed_in": "r²SCAN", "starting_structure": "a measured one from the Crystallography Open Database"}, "ground_state": {"method": "r²SCAN", "program": "our DFT code", "energy_above_hull_meV_per_atom": 0, "magnetic_order_without_4f_moments": "none"}, "notes_on_the_results": {"notes": ["The anisotropic transition temperature is from equations that let the gap vary over the Fermi surface, and follow the density of states away from the Fermi level. At a quarter of that temperature, the middle 90% of the states at the Fermi level have gaps of 0.060 to 0.082 meV, a spread of 32% of their mean. With a transition under 1 K, that spread is unsure, and isn't among the values.", "With an eighth of the points on the mesh for the Fermi surface, λ comes out within 1%, and the transition within 0.1 K. The full mesh's density of states is within 3% of the converged one. The phonons' own mesh wasn't refined. At q = (0, 0.5, 0.5) and q = (0.5, 0, 0.5) in the reciprocal axes of the cell that is given, where a distortion would double the primitive cell, the phonons are merely interpolated, so an instability there could be missed.", "The remaining notes are on the crystal's structure and ground state.", "Only estimates put some other structures of this formula higher, so one may still be lower. They rest partly on a stored DFT result in VASP's r²SCAN, shifted by a fit to the scale of our DFT code's r²SCAN, and partly on structures that a learned potential relaxed, and DFT didn't."]}, "run_times": {"this_property": ["Our DFT code, r²SCAN single point, 2 runs (6 atoms): 6 s (75 k-points) and 20 s (768 k-points) on 4 vCPUs (Intel Xeon).", "Our DFT code, r²SCAN relaxation (6 atoms, 360 k-points, 4 steps): 31 s on 4 vCPUs (Intel Xeon).", "Our DFT code, r²SCAN DFPT electron–phonon coupling with its ground state, Boltzmann resistivity and Eliashberg equations (6 atoms, 432 k-points, 16-point q-mesh, 8,192-point fine k- and q-mesh): 22 min on 60 vCPUs (AMD EPYC).", "Together these used 22 vCPU-hours."]}}